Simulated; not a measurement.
{"formula": "HfRhAu2", "space_group": "P4/nmm", "property": "Bader charges", "method": {"name": "r²SCAN, with Bader's analysis of the density", "program": "our DFT code", "known_error": "In our tests on over 100 crystals, our DFT code's and VASP's mean charges of an element differed by 0.01 e in the median, and by about 0.3 e at most, in perchlorates, where our DFT code's match a calculation with all the electrons."}, "notes": ["Sites are numbered by element in the order of the structure's list, and are given only where an element's atoms differ by 0.05 e or more.", "A Bader charge is not an oxidation state: in a salt it's usually smaller, and in an alloy it also counts how the atoms share the space.", "Our own script averages the atoms' charges, and gives any maximum of the density on a bond between two like atoms of a non-metal or metalloid to those atoms.", "Electrons between the atoms, as in an electride, count as an atom's unless the density has a maximum there.", "The values leave out spin–orbit coupling."], "structure": {"origin_choice": 2, "cell": {"a": 4.152, "c": 7.915}, "sites": [["Hf", "2c", 0.25, 0.25, 0.2214], ["Rh", "2a", 0.75, 0.25, 0], ["Au", "2b", 0.75, 0.25, 0.5], ["Au", "2c", 0.25, 0.25, 0.7584]], "relaxed_in": "r²SCAN", "starting_structure": "a calculated one from the Alexandria database"}, "values": {"mean_charges_e": {"Hf": 1.84, "Rh": -0.69, "Au": -0.58}, "charges_of_unlike_sites_e": {"Au1": -0.52, "Au2": -0.63}, "mean_basin_volumes_Å3": {"Hf": 12.6, "Rh": 16.9, "Au": 19.4}}, "ground_state": {"method": "r²SCAN", "program": "our DFT code", "energy_above_hull_meV_per_atom": 0, "magnetic_order": "none"}, "run_times": {"this_property": ["Our DFT code, r²SCAN single point with Bader charges (8 atoms, 648 k-points): 18 s on 4 vCPUs (AMD EPYC)."]}}